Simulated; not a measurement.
{"property": "capture of carriers at a defect's level", "host": "Hf₀.₅Zr₀.₅O₂ in hafnia's polar orthorhombic form, with Hf and Zr in alternate (001) planes", "formula": "HfZrO4", "space_group": "Pc", "defect": "Y on a site of Hf", "symbol": "Y_Hf", "level": "(0/-1)", "series": ["Capture at the levels of Y_Hf in Hf₀.₅Zr₀.₅O₂ in hafnia's polar orthorhombic form, with Hf and Zr in alternate (001) planes", "Capture at the (0/-1) level of Y_Hf in Hf₀.₅Zr₀.₅O₂ in hafnia's polar orthorhombic form, with Hf and Zr in alternate (001) planes, alone and with a neighbouring defect", "Capture at the (0/-1) level of defects on a site of Hf in Hf₀.₅Zr₀.₅O₂ in hafnia's polar orthorhombic form, with Hf and Zr in alternate (001) planes", "Capture at the (0/-1) level of Y on a cation's site, in several hosts"], "method": "Every value is calculated by DFT, and not measured, in our plane-wave PAW DFT code. Each is under its method's name: the screened hybrid HSE06; DD-r²SCAN, which is r²SCAN with a share of 1/ε∞ = 0.205 of unscreened exact exchange; the middle-range hybrid HISS; or plain r²SCAN, whose gap is too narrow. The cell has 144 sites, on r²SCAN's lattice, with one mean-value k-point and smooth cutoffs centred on 510 eV (HSE06 and HISS) and 540 eV (DD-r²SCAN and r²SCAN). Each charge's start came from a search of many sites, shapes and spins in r²SCAN and HSE06, on an earlier build. HSE06 relaxed those starts. To find two states that a downhill path joins, one charge's structure is then given the other charge and relaxed. Each method relaxed both states at those spins, and followed each along the line through the minima, with closed shells kept unpolarised. Lower electronic states were searched for at both minima's structures, and not at the other points. The points take a looser SCF tolerance than the default, which moved a test's energy by under 0.2 meV. Where the carrier leaves its orbital on the defect, the difference of the two curves is extended as a straight line. Levels have Kumagai and Oba's correction (Phys. Rev. B 89, 195205), and count from that method's own band edges. The ions beyond the cell are added, as a second vibration that a point charge displaces, to the relaxation energies, Huang–Rhys factors, light, barriers and cross-sections. Cross-sections follow Alkauskas, Yan and Van de Walle (Phys. Rev. B 90, 075202), on each method's anharmonic curves. All take HSE06's electron–phonon coupling with the bands within 26 meV of the edge, uncorrected for the cell's charge, and a point charge's Sommerfeld factor at HSE06's harmonic mean mass. That analysis is by our own code. There is no spin–orbit coupling, dispersion term, vibrational entropy or narrowing of the gap by vibrations.", "lab_check": {"result": "This kind missed most of the marks that were set before it was compared with measurements. Only its levels passed. The figures are HSE06's, mostly for Si, Ge and GaN, and no gate oxide or silicon nitride was checked.", "levels": "Passed in HSE06 and DD-r²SCAN, and missed in the other two. 55 of 57 were found, and missed by 0.13 eV on average (10% of the gap), and by up to 0.67. DD-r²SCAN's missed by 0.13, HISS's by 0.18 and r²SCAN's by 0.28. Differences within a host missed by 0.14 eV, which is 90% of their mean size, though those over 0.2 eV had the right sign in 93% of pairs. The only three in oxides (Ga₂O₃ and ZnO) were all about 0.4 eV too shallow (34 to 71% of their depth). HSE06's gaps of GaN and AlN are 8% too narrow, and the other hybrids' 5 to 16% too wide. Oxides' gaps may be further off.", "relaxation_energies": "Missed. 20 were too large by 0.17 eV on average (53% of the measured mean), as an offset and not a factor, and the other hybrids' were larger still. In GaN about 0.07 eV of that comes from how the measured ones are defined. Changes within a host were good to 28%, and those over 0.1 eV had the right sign in 96% of pairs. Ten phonon energies were 37% too low, largely as they leave out the ions beyond the cell.", "light": "Missed. All 16 energies were too low, by 0.45 eV on average (17%; DD-r²SCAN's missed by 12% and HISS's by 11%) and by up to 1.3 in ZnO, though changes over 0.2 eV within a host all had the right sign. Ten widths in GaN were within 11% on average, but their order was unreliable.", "cross_sections": "Missed badly. 30 of 44 got a value. The 16 that release under three times their relaxation energy were off by a median factor of 10, and by up to 10⁵. The other 14 were off by a median factor of about 6,000, and by up to 10¹⁰ or more, nearly all too low, as were all 7 at attractive centres.", "barriers": "Missed. The cross-sections' own had a value for only 11, which missed by 0.02 eV on average, or as much as their size. Of the 16 classical barriers on the curves, 8 were under 0.1 eV, and the rest were 0.12 to 2.3 eV. So a high barrier or a small cross-section here doesn't show that the real capture is slow."}, "known_error": "A random sample, of 69 levels of 25 defects, was repeated in HSE06 in a cell about twice as large, at one k-point. In gaps over 2 eV the levels moved by 0.3% of the gap on average, the relaxation energies by 1.5% of their mean and the barriers by 5% of theirs. In narrower gaps those were 1.3%, 7% and 27%, the last mostly in a few cases. Cross-sections typically moved under twofold, but at worst by over 10⁵ (in Ge). By the later, fuller set of those repeats, about one in nine distances between the minima, and one in seven Huang–Rhys factors, moved by 10% or more. Searching 26 crossings in all coordinates changed their barriers by about 20% of their mean, and lowered 5 by over 0.1 eV. In a small cell, VASP's HSE06 repeated 172 sums of the two relaxation energies to 0.3% of their mean in the wider gaps, and to 0.5% in the narrower. In one more it ended in another electronic state, and was 55% higher. A barrier that rests on an extended curve is rough. Searching 61 defects again, with three times the random moves, found a lower state at 7 of their 183 stable charges (4%).", "definitions": "Q is the mass-weighted distance along the straight line from the higher charge's minimum (x = 0) to the lower's (x = 1). A charge's relaxation energy is its energy at the other's structure above its own minimum. Its phonon energy is from the cell's curvature along Q about that minimum, and its Huang–Rhys factor counts the phonons in its relaxation. A barrier on the curves is the least classical energy at which the two states meet, with the carrier at its band's edge. Tunnelling or a crossing off the line can make a real activation energy far lower, and a repulsive centre's field adds to it. Marcus's is (released − λ)²/4λ, for the mean relaxation energy λ, where the two are within twofold. A capture is inverted if it releases more than the final charge's relaxation energy. Light's energies are vertical ones, between the level and that band's edge. They're given where they lie in the gap and both charges keep the carrier on the defect, and don't show that it glows. A width is at half height, for a Gaussian. It takes one vibration along the line for all those in the cell, and so is narrower than they would give wherever soft and stiff ones both take part. A cross-section is for direct capture by many phonons alone, into one final structure, and is the coefficient over √(3kT/m), with the density-of-states mass. It leaves out capture through excited or hydrogen-like states, other vibrations, Auger capture and light, so a real one can be far larger. The carrier is taken to be in its band, though many oxides trap holes by themselves. A host's atom between the sites, with an empty site beside it, has sometimes just swung aside by about 1 Å, with its bonds whole. A small v is a vacancy.", "notes_with_values_in_HSE06_unless_they_name_another_method": ["In this host HSE06 traps a hole with no defect, about 0.35 eV from its band's edge. So a defect binds one only by as much as its level is deeper than that.", "Some of these results are doubtful; see the notes after them."], "band_gap_eV": {"HSE06": 5.62, "DD-r²SCAN": 6.33, "HISS": 6.49, "r²SCAN": 4.47}, "level_above_valence_band_eV": {"HSE06": 0.62, "DD-r²SCAN": 0.99, "HISS": 1.07, "r²SCAN": 0.04}, "distance_between_the_minima_u½Å": {"HSE06": 3.09, "DD-r²SCAN": 3.24, "HISS": 3.38, "r²SCAN": 2.52}, "longest_move_of_an_atom_Å": {"HSE06": 0.2, "DD-r²SCAN": 0.16, "HISS": 0.16, "r²SCAN": 0.13}, "part_of_each_relaxation_energy_from_ions_beyond_the_cell_eV": 0.29, "states": [{"charge": 0, "net_spin_μB": 1, "structure_in_HSE06": "One Y lies on a 7-fold site of Hf, with 7 O at 2.15 to 2.42 Å.", "relaxation_is_a_rough_one_from_an_extended_curve_in": "HSE06, DD-r²SCAN, HISS and r²SCAN", "relaxation_energy_eV": {"HSE06": 1.11, "DD-r²SCAN": 1.11, "HISS": 1.31, "r²SCAN": 0.79}, "phonon_energy_meV": {"HSE06": 27, "DD-r²SCAN": 27, "HISS": 28, "r²SCAN": 22}, "Huang_Rhys_factor": {"HSE06": 34.0, "DD-r²SCAN": 34.0, "HISS": 40.0, "r²SCAN": 27.0}}, {"charge": -1, "net_spin_μB": 0, "structure_in_HSE06": "One Y lies on a 7-fold site of Hf, with 7 O at 2.16 to 2.36 Å.", "relaxation_energy_eV": {"HSE06": 1.36, "DD-r²SCAN": 1.35, "HISS": 1.43, "r²SCAN": 0.97}, "phonon_energy_meV": {"HSE06": 31, "DD-r²SCAN": 30, "HISS": 30, "r²SCAN": 30}, "Huang_Rhys_factor": {"HSE06": 39.0, "DD-r²SCAN": 39.0, "HISS": 42.0, "r²SCAN": 26.0}}], "electron_capture": {"reaction": "Y_Hf(0) + e⁻ → Y_Hf(-1)", "centre": "neutral", "energy_released_eV": {"HSE06": 5.0, "DD-r²SCAN": 5.34, "HISS": 5.42, "r²SCAN": 4.42}, "barrier_rests_on_an_extended_curve_in": "r²SCAN", "barrier_on_the_curves_eV": {"DD-r²SCAN": "over 2.5", "HISS": "over 2.5"}, "Marcus's_barrier_eV": {"HSE06": "over 2.5", "DD-r²SCAN": "over 2.5", "HISS": "over 2.5", "r²SCAN": "over 2.5"}, "emitted_light_eV": {"HSE06": 3.64, "DD-r²SCAN": 3.99, "HISS": 3.99, "r²SCAN": 3.46}, "its_width_at_0_K_eV": {"HSE06": 0.58, "DD-r²SCAN": 0.56, "HISS": 0.56, "r²SCAN": 0.54}, "doubts_on_the_cross_section": "In HSE06 the capture releases over three times its relaxation energy, where one vibration gives far too little, and other routes usually take over.", "direct_multiphonon_cross_section_at_300_K_cm²": {"HSE06": "under 1e-24", "DD-r²SCAN": "under 1e-24", "HISS": "under 1e-24", "r²SCAN": "under 1e-24"}, "in_HSE06": {"coupling_eV_per_u½Å": 0.0081, "coupling_taken_at": "Y_Hf(0)", "Sommerfeld_factor_at_300_K": 1.0}}, "hole_capture": {"reaction": "Y_Hf(-1) + h⁺ → Y_Hf(0)", "centre": "attractive", "energy_released_eV": {"HSE06": 0.62, "DD-r²SCAN": 0.99, "HISS": 1.07, "r²SCAN": 0.04}, "barrier_rests_on_an_extended_curve_in": "HSE06, DD-r²SCAN, HISS and r²SCAN", "barrier_on_the_curves_eV": {"HSE06": 0.06, "DD-r²SCAN": 0.0, "HISS": 0.01}, "Marcus's_barrier_eV": {"HSE06": 0.08, "DD-r²SCAN": 0.01, "HISS": 0.02, "r²SCAN": 0.2}, "absorbed_light_that_frees_the_carrier_eV": {"HSE06": 1.98, "DD-r²SCAN": 2.34, "HISS": 2.51, "r²SCAN": 1.01}, "doubts_on_the_cross_section": "A value over 1.7e-14 cm² passes what s-wave scattering allows at 300 K, so it only shows that the capture is very fast.", "direct_multiphonon_cross_section_at_300_K_cm²": {"HSE06": 5.6e-14, "DD-r²SCAN": 5.2e-13, "HISS": 3.6e-13, "r²SCAN": 3e-16}, "its_range_among_the_hybrids_in_decades": 1.0, "in_HSE06": {"coupling_eV_per_u½Å": 0.043, "coupling_taken_at": "Y_Hf(0)", "Sommerfeld_factor_at_300_K": 9.0, "coefficient_at_300_K_cm³_per_s": 4.1e-07, "cross_section_cm²": {"150 K": 6.2e-14, "450 K": 5.1e-14}, "its_activation_energy_near_300_K_eV": 0.0}}, "agreement_between_methods": {"the_level_lies": {"in the gap's lower half": "HSE06, DD-r²SCAN, HISS and r²SCAN"}, "the_lower_barrier_on_the_curves_is": {"the hole's": "HSE06, DD-r²SCAN, HISS and r²SCAN"}, "the_electron's_capture_is": {"inverted": "HSE06, DD-r²SCAN, HISS and r²SCAN"}, "the_hole's_capture_is": {"not inverted": "HSE06, DD-r²SCAN, HISS and r²SCAN"}, "range_of_λ_among_the_hybrids_as_percent_of_its_mean": 11}, "atoms_in_HSE06": {"orbital_that_takes_the_carrier": "By Löwdin's projections at x = 0.5 and one k-point, which can make like atoms differ, it has 48% on O8 (mostly p), 26% on O7 (mostly p) and 6% on O12 (mostly p), and 13% on the half of the atoms that is furthest from the defect.", "bonds_and_near_distances_that_change_most_Å_from_0_to_-1": ["O7–O8 2.37 → 2.69", "O7–Y1 2.423 → 2.268", "Zr2–O8 2.284 → 2.136", "O8–Hf2 2.135 → 2.036", "Hf2–O11 2.147 → 2.236", "O10–Hf1 2.166 → 2.247", "Zr1–O9 2.213 → 2.286"], "columns": "atom | place at x = 0, in Å from the defect's middle | move to x = 1, in Å | moments at x = 0 and 1, in μB | Bader charges likewise", "nearest_atoms": ["Y1 | 0.00 0.00 0.00 | -0.01 0.01 0.00 | 0.01 0.00 | 2.27 2.27", "O1 | -0.88 1.80 -0.80 | -0.05 -0.01 -0.02 | 0.01 0.00 | -1.38 -1.38", "O2 | -1.42 -1.07 1.30 | -0.01 -0.01 0.01 | 0.00 0.00 | -1.38 -1.39", "O3 | 0.61 1.04 1.91 | -0.01 -0.02 0.03 | 0.00 0.00 | -1.37 -1.37", "O4 | 1.17 -1.41 -1.34 | -0.02 -0.03 0.01 | 0.00 0.00 | -1.40 -1.40", "O5 | 1.31 -1.40 1.29 | -0.01 0.00 0.01 | 0.00 0.00 | -1.39 -1.39", "O6 | -1.62 -1.07 -1.33 | -0.01 -0.01 0.00 | 0.00 0.00 | -1.39 -1.39", "O7 | 2.02 1.07 -0.81 | -0.20 -0.01 -0.01 | 0.31 0.00 | -1.20 -1.38", "Zr1 | 2.37 -0.03 -2.61 | -0.04 0.03 0.05 | 0.00 0.00 | 2.74 2.74", "Hf1 | 2.63 2.81 0.03 | 0.03 -0.12 -0.06 | -0.01 0.00 | 2.76 2.77", "O8 | 4.32 1.61 -0.75 | 0.11 0.08 0.00 | 0.58 0.00 | -1.00 -1.38", "Hf2 | 5.33 -0.12 0.00 | -0.03 0.11 -0.03 | 0.00 0.00 | 2.78 2.78", "O9 | 3.92 -1.01 -3.84 | 0.01 0.00 0.00 | 0.00 0.00 | -1.39 -1.39", "O10 | 3.92 4.06 1.24 | 0.00 -0.01 0.01 | 0.00 0.00 | -1.39 -1.39", "Zr2 | 4.97 2.71 -2.64 | 0.00 -0.04 0.08 | 0.00 0.00 | 2.73 2.74", "O11 | 6.55 -1.37 1.23 | 0.00 0.02 0.00 | 0.00 0.00 | -1.39 -1.39", "O12 | 6.95 1.02 -0.77 | 0.08 -0.01 0.00 | 0.04 0.00 | -1.37 -1.38"]}, "curves_in_HSE06": {"columns": "x | Q in u½Å | the cell's energy in eV above its own minimum, of Y_Hf(0) | of Y_Hf(-1). Brackets mark a point that the curve leaves out, as one charge's electrons are changing their state there or before it, and a dash one that wasn't obtained.", "points": ["-1.63 | -5.04 | 2.624 | 7.682", "-1.22 | -3.79 | 1.417 | 5.460", "-0.82 | -2.54 | 0.614 | 3.625", "-0.42 | -1.30 | 0.154 | 2.181", "0.00 | 0.00 | 0.000 | 1.074", "0.25 | 0.77 | 0.051 | 0.603", "0.50 | 1.55 | 0.193 | 0.268", "0.75 | 2.32 | (0.404) | 0.067", "1.00 | 3.09 | (0.582) | 0.000", "1.36 | 4.21 | (0.712) | 0.141", "1.75 | 5.40 | – | 0.603", "2.13 | 6.60 | – | 1.405", "2.53 | 7.84 | – | 2.607"]}, "host_crystal": {"primitive_cell_Å": ["0.0000 5.0511 0.0000", "-0.0077 0.0000 5.0781", "5.2654 0.0000 -0.0080"], "supercell_matrix": [[-2, 1, -1], [1, -2, -1], [-1, -2, 1]], "nearest_image_Å": 12.5, "means_over_directions_in_r²SCAN": {"optical_permittivity": 4.88, "static_permittivity": 23.6, "mean_longitudinal_optical_phonon_meV": 83}, "masses_of_one_band_and_valley_in_HSE06": {"electron": {"density_of_states": 1.8, "harmonic_mean": 1.8}, "hole": {"density_of_states": 2.5, "harmonic_mean": 1.7}}}, "notes_on_the_results": {"notes_with_values_in_HSE06_unless_they_name_another_method": ["The search for starts, in HSE06 or r²SCAN, met a state well under its own lowest Y_Hf(0), at this charge or another, in which the host had rearranged further or another defect had formed. That state wasn't taken as a start.", "With no defect, this host traps two holes in HSE06 as an O–O bond, and this level is little deeper than that, if at all. "]}, "run_times": ["HSE06 relaxation and search for lower electronic states in our DFT code, 3 runs (144 atoms): 24 to 32 s each on one H200.", "HSE06 in our DFT code: both charges' relaxations, the points of both curves, and the searches for lower electronic states (144 atoms): 190 s on one H200.", "HSE06 relaxation of the perfect supercell, and band edges in the primitive cell, in our DFT code (144 atoms): 24 s on one H200.", "HSE06 electron–phonon couplings with the band edges in our DFT code (144 atoms): 92 s on one H200.", "DD-r²SCAN in our DFT code: both charges' relaxations, the points of both curves, and the searches for lower electronic states (144 atoms): 245 s on one H200.", "DD-r²SCAN relaxation of the perfect supercell, and band edges in the primitive cell, in our DFT code (144 atoms): 24 s on one H200.", "HISS in our DFT code: both charges' relaxations, the points of both curves, and the searches for lower electronic states (144 atoms): 294 s on one H200.", "HISS relaxation of the perfect supercell, and band edges in the primitive cell, in our DFT code (144 atoms): 34 s on one H200.", "r²SCAN in our DFT code: both charges' relaxations, the points of both curves, and the searches for lower electronic states (144 atoms): 1,349 s on 32 vCPUs (Intel Xeon).", "r²SCAN relaxation of the perfect supercell, and band edges in the primitive cell, in our DFT code (144 atoms): 17 s on 32 vCPUs (AMD EPYC)."]}